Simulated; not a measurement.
{"formula": "SrAg6P2", "space_group": "P4/mmm", "property": "plasma frequency and Fermi velocity", "method": {"name": "r²SCAN", "program": "The DFT code and BoltzTraP2 26.3.1", "known_error": "In our tests on 28 metals, its plasma frequencies missed the measured ones by 13% in the median and were mostly too high, most of all in the magnets Fe and FeSn, at 1.7 and 2.6 times the measured."}, "notes": ["BoltzTraP2 interpolated the bands from 1904 irreducible k-points. The sums over the Fermi surface are at 300 K, without spin–orbit coupling. The plasma frequency is Drude's, unscreened. All electrons are taken to have one mean free path λ, which isn't calculated. Correlations that make electrons heavier are left out."], "values": {"plasma_frequency_eV": 4.16, "rms_fermi_velocity_1e5_m_per_s": 6.22, "resistivity_times_mean_free_path_1e-16_ohm_m2": 18.7, "lowest_plasma_frequency_eV": 3.68, "highest_plasma_frequency_eV": 4.98, "resistivity_times_mean_free_path_along_best_axis_1e-16_ohm_m2": 13.5, "resistivity_times_mean_free_path_along_worst_axis_1e-16_ohm_m2": 23.2}, "structure": {"cell": {"a": 4.199, "c": 9.575}, "sites": [["Sr", "1a", 0, 0, 0], ["Ag", "1b", 0, 0, 0.5], ["Ag", "1d", 0.5, 0.5, 0.5], ["Ag", "4i", 0, 0.5, 0.289], ["P", "2h", 0.5, 0.5, 0.1182]], "relaxed_in": "r²SCAN", "starting_structure": "a calculated one from the Alexandria database"}, "ground_state": {"method": "r²SCAN", "program": "dft", "energy_above_hull_meV_per_atom": 49, "magnetic_order": "none"}, "notes_on_the_results": {"notes": ["The plasma frequency is 3.68 eV in the ab plane and 4.98 along c, with a root mean square of 4.16. On their own k-mesh, these sums have 0.32 states per eV and atom at the Fermi level.", "The resistivity times λ is 23.2 × 10⁻¹⁶ Ω m² in the ab plane and 13.5 along c, with a harmonic mean of 18.7."]}, "run_times": {"this_property": ["r²SCAN single point with band energies (9 atoms, 256 k-points, bands at 56 k-points): 15 s on 4 vCPUs (AMD EPYC).", "r²SCAN single point with band energies, 9 runs (9 atoms, 256 k-points): from 9 s (bands at 126 k-points) to 20 s (bands at 952 k-points) on 16 vCPUs (AMD EPYC), summing to 2.1 min.", "BoltzTraP2, band interpolation and Boltzmann transport, 5 runs (9 atoms, 5 bands): from 6 s (56 irreducible k-points) to 33 s (1,904 irreducible k-points) on 4 vCPUs (AMD EPYC), summing to 62 s.", "Together these used 40 vCPU-minutes."]}}